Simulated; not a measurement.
{"material": "ZnSe₀.₀₆₂₅Te₀.₉₃₇₅/GaSb on GaSb(110)", "family": "junctions between semiconductors of different families", "design": {"substrate": "GaSb", "face": "110", "first": "ZnSe0.0625Te0.9375", "second": "GaSb"}, "junction": "ZnSe₀.₀₆₂₅Te₀.₉₃₇₅/GaSb on GaSb(110)", "substrate": "GaSb", "face": "110", "method": "VASP. Each layer is strained to the substrate's lattice and relaxed in r²SCAN+rVV10. Its band edges are HSE06's, plus the shift that spin–orbit coupling gives the valence edge in r²SCAN. A superlattice of the two, relaxed in r²SCAN, lines them up. An alloy's conduction edge is the centre of its lowest unfolded valley. Its valence edge comes from the centre of its cell's three top levels, split again by the standard three-band formula, with its parents' calculated splitting under this strain and the cell's own strength of spin–orbit coupling.", "check_against_measurements": {"summary": "Against 14 measured junctions between families, the barrier for holes missed by 0.38 eV on average and by up to 0.75. Ten have germanium or its tin alloy as one side, six of them from one laboratory, and all ten steps came out too large in size. Only two join a III–V to a II–VI, and both came out about 0.2 eV too small. The other two, with silicon and copper chloride, came out 0.6 eV too small, and silicon-rich layers were left out of these rules after that was seen. Ten were measured on (001), where the offset depends on the interface's make-up, and all were calculated on (110). Barriers for electrons missed by 0.34 on average, their changes were no better than predicting none, and the gaps weren't scored.", "properties": {"barrier for holes": {"bar": "missed, with values 0.38 eV off on average against a bar of 0.34, though its error in a change is 0.17 where predicting no change has 0.49", "least_change_taken_as_resolved": "0.65 eV"}}, "failed": {"barrier for electrons": "an error in a change of 0.34 eV, against a bar of 0.17 and 0.33 for predicting no change"}}, "limits": "The atoms are at rest and the interfaces abrupt. Each layer is taken as coherent and uniform, whether or not it could be grown so. This method's gaps are mostly too small, by up to about 0.3 eV in cubic III–V compounds, 0.5 in cubic II–VI ones and 0.9 in ZnO, so it can close a narrow gap that is really open. Real interfaces between families mix and dope each other, which is left out. Against the centre of the top levels in cells of 256 atoms, in r²SCAN without spin–orbit coupling, an alloy's valence edge was mostly within 0.04 eV, but up to 0.12 too low in alloys of very unlike anions, whose highest, partly localised level lay up to 0.18 above it. The small cell also mixes the valleys, so the conduction edge can lie 0.3 eV above the cell's lowest level, and is then uncertain by about 0.1.", "definition": "A barrier is the step in energy that a carrier meets in passing from the first layer into the second, as the mean of the superlattice's two interfaces. For electrons it is the second layer's conduction edge less the first's, and for holes the first layer's valence edge less the second's.", "barriers_eV": {"HSE06": {"electrons": -0.437, "holes": -0.818}, "HSE06 with spin–orbit coupling": {"electrons": -0.437, "holes": -0.798}}, "alignment_as_calculated": "of type I, with both carriers in the second layer, though its smaller barrier is near enough to zero for the method's error to change the type", "first_layer": {"material": "ZnSe0.0625Te0.9375", "cell": "one special quasirandom structure of 32 atoms", "unstrained_a_by_Vegards_law_A": 6.059, "mean_strain_in_plane_percent": 0.83, "strain_along_growth_axis_percent": -0.52, "mean_tensile_stress_in_plane_GPa": 0.8, "mean_bond_lengths_A": {"Zn–Se": 2.507, "Zn–Te": 2.643}, "band_gap_eV": {"HSE06": 2.07, "HSE06 with spin–orbit coupling": 1.829}, "HSE06_valleys_above_conduction_edge_eV": {"Γ": [0.0], "L": [0.49, 0.49, 0.6, 0.6], "Δ": [0.88, 0.88, 0.9], "X": [0.95, 0.95, 0.9]}, "splitting_of_top_two_valence_bands_from_its_parents_under_this_strain_eV": 0.062, "small_cells_own_highest_level_above_the_valence_edge_eV": -0.0, "structure_before_relaxing": {"cell_A": [[8.639, 0.0, 0.0], [0.0, 12.218, 0.0], [0.0, 0.0, 8.527]], "symbols": ["Zn", "Se", "Zn", "Te", "Zn", "Te", "Zn", "Te", "Zn", "Te", "Zn", "Te", "Zn", "Te", "Zn", "Te", "Zn", "Te", "Zn", "Te", "Zn", "Te", "Zn", "Te", "Zn", "Te", "Zn", "Te", "Zn", "Te", "Zn", "Te"], "positions_A": [[0.0, 0.0, 1.066], [0.0, 1.527, 3.197], [2.16, 3.054, 3.197], [2.16, 4.582, 1.066], [0.0, 0.0, 5.329], [0.0, 1.527, 7.461], [2.16, 3.054, 7.461], [2.16, 4.582, 5.329], [0.0, 6.109, 1.066], [0.0, 7.636, 3.197], [2.16, 9.164, 3.197], [2.16, 10.691, 1.066], [0.0, 6.109, 5.329], [0.0, 7.636, 7.461], [2.16, 9.164, 7.461], [2.16, 10.691, 5.329], [4.32, 0.0, 1.066], [4.32, 1.527, 3.197], [6.48, 3.054, 3.197], [6.48, 4.582, 1.066], [4.32, 0.0, 5.329], [4.32, 1.527, 7.461], [6.48, 3.054, 7.461], [6.48, 4.582, 5.329], [4.32, 6.109, 1.066], [4.32, 7.636, 3.197], [6.48, 9.164, 3.197], [6.48, 10.691, 1.066], [4.32, 6.109, 5.329], [4.32, 7.636, 7.461], [6.48, 9.164, 7.461], [6.48, 10.691, 5.329]]}, "structure_after_relaxing": {"cell_A": [[8.639, 0.0, 0.0], [0.0, 12.218, 0.0], [0.0, 0.0, 8.524]], "symbols": ["Zn", "Se", "Zn", "Te", "Zn", "Te", "Zn", "Te", "Zn", "Te", "Zn", "Te", "Zn", "Te", "Zn", "Te", "Zn", "Te", "Zn", "Te", "Zn", "Te", "Zn", "Te", "Zn", "Te", "Zn", "Te", "Zn", "Te", "Zn", "Te"], "positions_A": [[-0.0, 0.076, 1.155], [-0.0, 1.527, 3.195], [2.059, 2.964, 3.199], [2.143, 4.561, 1.087], [0.0, 0.075, 5.232], [-0.0, 1.531, 7.457], [2.156, 3.049, 7.463], [2.143, 4.559, 5.31], [-0.0, 6.102, 1.058], [0.0, 7.645, 3.193], [2.161, 9.162, 3.202], [2.143, 10.725, 1.082], [0.0, 6.1, 5.323], [0.0, 7.647, 7.454], [2.153, 9.18, 7.462], [2.143, 10.726, 5.316], [4.32, -0.005, 1.066], [4.32, 1.542, 3.192], [6.58, 2.964, 3.199], [6.496, 4.561, 1.087], [4.32, -0.004, 5.316], [4.32, 1.535, 7.455], [6.483, 3.049, 7.463], [6.496, 4.559, 5.31], [4.32, 6.075, 1.078], [4.32, 7.642, 3.197], [6.479, 9.162, 3.202], [6.497, 10.725, 1.082], [4.32, 6.075, 5.313], [4.32, 7.637, 7.458], [6.486, 9.18, 7.462], [6.497, 10.726, 5.316]]}}, "second_layer": {"material": "GaSb", "cell": "four atoms", "unstrained_a_by_Vegards_law_A": 6.109, "mean_strain_in_plane_percent": 0.0, "strain_along_growth_axis_percent": 0.0, "mean_tensile_stress_in_plane_GPa": -0.1, "mean_bond_lengths_A": {"Ga–Sb": 2.645}, "band_gap_eV": {"HSE06": 0.815, "HSE06 with spin–orbit coupling": 0.593}, "HSE06_valleys_above_conduction_edge_eV": {"Γ": [-0.0], "L": [0.19, 0.19, 0.19, 0.19], "Δ": [0.55, 0.55, 0.55], "X": [0.6, 0.6, 0.6]}, "r2SCAN_splitting_of_top_two_valence_bands_eV": 0.0, "structure_before_relaxing": {"cell_A": [[4.32, 0.0, 0.0], [0.0, 6.109, 0.0], [0.0, 0.0, 4.32]], "symbols": ["Ga", "Sb", "Ga", "Sb"], "positions_A": [[0.0, 0.0, 1.08], [0.0, 1.527, 3.24], [2.16, 3.054, 3.24], [2.16, 4.582, 1.08]]}, "structure_after_relaxing": {"cell_A": [[4.32, 0.0, 0.0], [0.0, 6.109, 0.0], [0.0, 0.0, 4.32]], "symbols": ["Ga", "Sb", "Ga", "Sb"], "positions_A": [[0.0, 0.0, 1.08], [0.0, 1.527, 3.24], [2.16, 3.054, 3.24], [2.16, 4.582, 1.08]]}}, "superlattice_before_relaxing": {"cell_A": [[8.639, 0.0, 0.0], [0.0, 12.218, 0.0], [0.0, 0.0, 34.327]], "symbols": ["Zn", "Se", "Zn", "Te", "Zn", "Te", "Zn", "Te", "Zn", "Te", "Zn", "Te", "Zn", "Te", "Zn", "Te", "Zn", "Te", "Zn", "Te", "Zn", "Te", "Zn", "Te", "Zn", "Te", "Zn", "Te", "Zn", "Te", "Zn", "Te", "Zn", "Se", "Zn", "Te", "Zn", "Te", "Zn", "Te", "Zn", "Te", "Zn", "Te", "Zn", "Te", "Zn", "Te", "Zn", "Te", "Zn", "Te", "Zn", "Te", "Zn", "Te", "Zn", "Te", "Zn", "Te", "Zn", "Te", "Zn", "Te", "Ga", "Sb", "Ga", "Sb", "Ga", "Sb", "Ga", "Sb", "Ga", "Sb", "Ga", "Sb", "Ga", "Sb", "Ga", "Sb", "Ga", "Sb", "Ga", "Sb", "Ga", "Sb", "Ga", "Sb", "Ga", "Sb", "Ga", "Sb", "Ga", "Sb", "Ga", "Sb", "Ga", "Sb", "Ga", "Sb", "Ga", "Sb", "Ga", "Sb", "Ga", "Sb", "Ga", "Sb", "Ga", "Sb", "Ga", "Sb", "Ga", "Sb", "Ga", "Sb", "Ga", "Sb", "Ga", "Sb", "Ga", "Sb", "Ga", "Sb", "Ga", "Sb", "Ga", "Sb"], "positions_A": [[8.639, 0.076, 1.155], [0.0, 1.527, 3.195], [2.059, 2.964, 3.199], [2.143, 4.561, 1.087], [0.0, 0.075, 5.232], [0.0, 1.531, 7.457], [2.156, 3.049, 7.463], [2.143, 4.559, 5.31], [8.639, 6.102, 1.058], [0.0, 7.645, 3.193], [2.161, 9.162, 3.202], [2.143, 10.725, 1.082], [0.0, 6.1, 5.323], [0.0, 7.647, 7.454], [2.153, 9.18, 7.462], [2.143, 10.726, 5.316], [4.32, 12.213, 1.066], [4.32, 1.542, 3.192], [6.58, 2.964, 3.199], [6.496, 4.561, 1.087], [4.32, 12.214, 5.316], [4.32, 1.535, 7.455], [6.483, 3.049, 7.463], [6.496, 4.559, 5.31], [4.32, 6.075, 1.078], [4.32, 7.642, 3.197], [6.479, 9.162, 3.202], [6.497, 10.725, 1.082], [4.32, 6.075, 5.313], [4.32, 7.637, 7.458], [6.486, 9.18, 7.462], [6.497, 10.726, 5.316], [8.639, 0.076, 9.68], [0.0, 1.527, 11.719], [2.059, 2.964, 11.723], [2.143, 4.561, 9.611], [0.0, 0.075, 13.757], [0.0, 1.531, 15.982], [2.156, 3.049, 15.988], [2.143, 4.559, 13.834], [8.639, 6.102, 9.583], [0.0, 7.645, 11.717], [2.161, 9.162, 11.726], [2.143, 10.725, 9.606], [0.0, 6.1, 13.847], [0.0, 7.647, 15.978], [2.153, 9.18, 15.987], [2.143, 10.726, 13.841], [4.32, 12.213, 9.59], [4.32, 1.542, 11.716], [6.58, 2.964, 11.723], [6.496, 4.561, 9.611], [4.32, 12.214, 13.84], [4.32, 1.535, 15.979], [6.483, 3.049, 15.988], [6.496, 4.559, 13.834], [4.32, 6.075, 9.602], [4.32, 7.642, 11.721], [6.479, 9.162, 11.726], [6.497, 10.725, 9.606], [4.32, 6.075, 13.837], [4.32, 7.637, 15.983], [6.486, 9.18, 15.987], [6.497, 10.726, 13.841], [0.0, -0.0, 18.128], [0.0, 1.527, 20.288], [2.16, 3.054, 20.288], [2.16, 4.582, 18.128], [0.0, -0.0, 22.448], [0.0, 1.527, 24.608], [2.16, 3.054, 24.608], [2.16, 4.582, 22.448], [0.0, -0.0, 26.768], [0.0, 1.527, 28.928], [2.16, 3.054, 28.928], [2.16, 4.582, 26.768], [0.0, -0.0, 31.087], [0.0, 1.527, 33.247], [2.16, 3.054, 33.247], [2.16, 4.582, 31.087], [0.0, 6.109, 18.128], [0.0, 7.636, 20.288], [2.16, 9.164, 20.288], [2.16, 10.691, 18.128], [0.0, 6.109, 22.448], [0.0, 7.636, 24.608], [2.16, 9.164, 24.608], [2.16, 10.691, 22.448], [0.0, 6.109, 26.768], [0.0, 7.636, 28.928], [2.16, 9.164, 28.928], [2.16, 10.691, 26.768], [0.0, 6.109, 31.087], [0.0, 7.636, 33.247], [2.16, 9.164, 33.247], [2.16, 10.691, 31.087], [4.32, -0.0, 18.128], [4.32, 1.527, 20.288], [6.48, 3.054, 20.288], [6.48, 4.582, 18.128], [4.32, -0.0, 22.448], [4.32, 1.527, 24.608], [6.48, 3.054, 24.608], [6.48, 4.582, 22.448], [4.32, -0.0, 26.768], [4.32, 1.527, 28.928], [6.48, 3.054, 28.928], [6.48, 4.582, 26.768], [4.32, -0.0, 31.087], [4.32, 1.527, 33.247], [6.48, 3.054, 33.247], [6.48, 4.582, 31.087], [4.32, 6.109, 18.128], [4.32, 7.636, 20.288], [6.48, 9.164, 20.288], [6.48, 10.691, 18.128], [4.32, 6.109, 22.448], [4.32, 7.636, 24.608], [6.48, 9.164, 24.608], [6.48, 10.691, 22.448], [4.32, 6.109, 26.768], [4.32, 7.636, 28.928], [6.48, 9.164, 28.928], [6.48, 10.691, 26.768], [4.32, 6.109, 31.087], [4.32, 7.636, 33.247], [6.48, 9.164, 33.247], [6.48, 10.691, 31.087]]}, "superlattice_after_relaxing": {"cell_A": [[8.639, 0.0, 0.0], [0.0, 12.218, 0.0], [0.0, 0.0, 34.327]], "symbols": ["Zn", "Se", "Zn", "Te", "Zn", "Te", "Zn", "Te", "Zn", "Te", "Zn", "Te", "Zn", "Te", "Zn", "Te", "Zn", "Te", "Zn", "Te", "Zn", "Te", "Zn", "Te", "Zn", "Te", "Zn", "Te", "Zn", "Te", "Zn", "Te", "Zn", "Se", "Zn", "Te", "Zn", "Te", "Zn", "Te", "Zn", "Te", "Zn", "Te", "Zn", "Te", "Zn", "Te", "Zn", "Te", "Zn", "Te", "Zn", "Te", "Zn", "Te", "Zn", "Te", "Zn", "Te", "Zn", "Te", "Zn", "Te", "Ga", "Sb", "Ga", "Sb", "Ga", "Sb", "Ga", "Sb", "Ga", "Sb", "Ga", "Sb", "Ga", "Sb", "Ga", "Sb", "Ga", "Sb", "Ga", "Sb", "Ga", "Sb", "Ga", "Sb", "Ga", "Sb", "Ga", "Sb", "Ga", "Sb", "Ga", "Sb", "Ga", "Sb", "Ga", "Sb", "Ga", "Sb", "Ga", "Sb", "Ga", "Sb", "Ga", "Sb", "Ga", "Sb", "Ga", "Sb", "Ga", "Sb", "Ga", "Sb", "Ga", "Sb", "Ga", "Sb", "Ga", "Sb", "Ga", "Sb", "Ga", "Sb", "Ga", "Sb"], "positions_A": [[8.639, 0.075, 1.135], [-0.0, 1.464, 3.222], [2.059, 2.893, 3.197], [2.142, 4.509, 1.088], [0.0, 0.016, 5.246], [-0.0, 1.48, 7.461], [2.157, 2.995, 7.455], [2.145, 4.503, 5.3], [8.639, 6.087, 1.015], [-0.0, 7.572, 3.2], [2.16, 9.089, 3.194], [2.142, 10.682, 1.088], [-0.0, 6.043, 5.336], [-0.0, 7.597, 7.461], [2.153, 9.13, 7.456], [2.143, 10.666, 5.304], [4.32, 12.204, 1.023], [4.32, 1.473, 3.2], [6.581, 2.893, 3.197], [6.497, 4.509, 1.088], [4.32, 12.155, 5.322], [4.32, 1.481, 7.459], [6.483, 2.995, 7.455], [6.495, 4.503, 5.3], [4.32, 6.055, 1.041], [4.32, 7.572, 3.203], [6.479, 9.089, 3.194], [6.497, 10.682, 1.088], [4.32, 6.02, 5.32], [4.32, 7.59, 7.459], [6.487, 9.13, 7.456], [6.497, 10.666, 5.304], [8.639, 0.021, 9.676], [0.0, 1.477, 11.707], [2.058, 2.912, 11.702], [2.144, 4.513, 9.597], [0.0, 0.011, 13.732], [0.0, 1.496, 15.941], [2.159, 3.048, 16.032], [2.142, 4.486, 13.82], [8.639, 6.05, 9.587], [0.0, 7.585, 11.728], [2.16, 9.105, 11.706], [2.143, 10.675, 9.596], [0.0, 6.026, 13.853], [0.0, 7.603, 15.975], [2.157, 9.165, 16.008], [2.14, 10.663, 13.819], [4.32, 12.163, 9.595], [4.32, 1.49, 11.722], [6.582, 2.912, 11.702], [6.495, 4.513, 9.597], [4.32, 12.146, 13.837], [4.32, 1.492, 15.979], [6.481, 3.048, 16.032], [6.498, 4.486, 13.82], [4.32, 6.026, 9.596], [4.32, 7.584, 11.719], [6.479, 9.105, 11.706], [6.496, 10.675, 9.596], [4.32, 5.993, 13.82], [4.32, 7.594, 15.942], [6.482, 9.165, 16.008], [6.499, 10.663, 13.819], [-0.0, -0.013, 18.18], [0.0, 1.604, 20.277], [2.16, 3.135, 20.296], [2.162, 4.604, 18.109], [0.0, 0.065, 22.44], [0.0, 1.587, 24.609], [2.16, 3.114, 24.617], [2.159, 4.645, 22.462], [0.0, 0.062, 26.775], [0.0, 1.586, 28.943], [2.16, 3.116, 28.939], [2.159, 4.64, 26.777], [0.0, 0.067, 31.114], [-0.0, 1.542, 33.307], [2.158, 3.04, 33.169], [2.162, 4.663, 31.088], [0.0, 6.104, 18.209], [0.0, 7.716, 20.297], [2.159, 9.244, 20.298], [2.163, 10.703, 18.103], [0.0, 6.171, 22.448], [0.0, 7.697, 24.608], [2.159, 9.224, 24.617], [2.16, 10.756, 22.461], [0.0, 6.168, 26.766], [0.0, 7.701, 28.918], [2.159, 9.226, 28.936], [2.16, 10.753, 26.777], [0.0, 6.188, 31.078], [-0.0, 7.649, 33.272], [2.156, 9.157, 33.192], [2.163, 10.76, 31.094], [4.32, -0.008, 18.207], [4.32, 1.606, 20.295], [6.479, 3.135, 20.296], [6.478, 4.604, 18.109], [4.32, 0.064, 22.447], [4.32, 1.588, 24.608], [6.48, 3.114, 24.617], [6.48, 4.645, 22.462], [4.32, 0.06, 26.766], [4.32, 1.59, 28.921], [6.48, 3.116, 28.939], [6.481, 4.64, 26.777], [4.32, 0.074, 31.08], [4.32, 1.539, 33.267], [6.482, 3.04, 33.169], [6.478, 4.663, 31.088], [4.32, 6.112, 18.196], [4.32, 7.717, 20.292], [6.48, 9.244, 20.298], [6.477, 10.703, 18.103], [4.32, 6.171, 22.445], [4.32, 7.697, 24.608], [6.48, 9.224, 24.617], [6.48, 10.756, 22.461], [4.32, 6.167, 26.769], [4.32, 7.701, 28.923], [6.48, 9.226, 28.936], [6.48, 10.753, 26.777], [4.32, 6.196, 31.092], [4.32, 7.644, 33.301], [6.483, 9.157, 33.192], [6.477, 10.76, 31.094]]}, "run_times": ["r²SCAN+rVV10 relaxation of a strained layer in VASP, 2 runs (4 to 32 atoms): 118 to 1,696 s each on 16 vCPUs (AMD EPYC).", "r²SCAN and HSE06 levels of a strained layer in VASP, 2 runs (4 to 32 atoms): 167 to 2,594 s each on 16 vCPUs (Intel Xeon).", "r²SCAN levels of a strained layer, without and with spin–orbit coupling, in VASP, 2 runs (4 to 32 atoms): 142 to 633 s each on 16 vCPUs (AMD EPYC).", "r²SCAN relaxation of the superlattice in VASP (128 atoms): 3,500 s on 60 vCPUs (AMD EPYC)."]}